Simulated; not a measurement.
{"formula": "SnTe2Se", "space_group": "Cmcm", "property": "Mössbauer parameters", "of": {"nucleus": "119Sn"}, "method": {"name": "r²SCAN+rVV10", "program": "dft", "known_error": "In our tests its isomer shifts missed 27 measured ones by 0.12 mm/s on average, and its splittings were typically a quarter off, and too large for tin(II)."}, "notes": ["The parameters are for atoms at rest. Velocities are for the γ ray of 23.87 keV. The splitting has the sign of eQVzz, for the excited level's tabulated quadrupole moment Q of −132 mb (Stone, IAEA, INDC(NDS)-0833, 2021).", "The isomer shift is against CaSnO₃ or SnO₂, from the density at the nucleus by a straight line that is fitted to the measured shifts of 27 sites. How well it ranks similar crystals hasn't been tested.", "Spin–orbit coupling is left out, which can move the gradients at and beside Sn and Te. In our tests it moved some heavy elements' by next to nothing, and Bi's in Bi₂Se₃ by over half."], "values": {"sites": {"Sn": {"isomer_shift_mm_per_s": 3.39, "quadrupole_splitting_mm_per_s": 0.17, "Vzz_1e21_V_per_m2": -2.1, "asymmetry": 0.04, "Vzz_axis": "along b (towards a neighbouring Se)"}}}, "structure": {"cell": {"a": 4.122, "b": 28.124, "c": 4.214}, "sites": [["Sn", "4c", 0, 0.1989, 0.25], ["Te", "4c", 0, 0.0813, 0.25], ["Te", "4c", 0, 0.4441, 0.25], ["Se", "4c", 0, 0.3001, 0.25]], "relaxed_in": "r²SCAN+rVV10", "starting_structure": "a calculated one from the Alexandria database"}, "ground_state": {"method": "r²SCAN+rVV10", "program": "dft", "energy_above_hull_meV_per_atom": 69, "magnetic_order": "none"}, "notes_on_the_results": {"notes": ["By Löwdin's projections, Sn's valence shell holds 1.81 s and 1.83 p electrons, of which the p orbital along the axis of Vzz holds 0.63 electrons, and the two across it 0.60 each on average. These counts move charge from anions to cations, so they compare only between sites with like neighbours, and to about 0.03 electron. In our tests an imbalance of under 0.2 electron followed the gradient poorly. In a few test crystals an s electron was worth about +3.6 mm/s of shift, and a p electron −0.4."]}, "run_times": {"this_property": ["r²SCAN+rVV10 single point with electric field gradients, 2 runs (8 atoms): 13 s (880 k-points) and 23 s (1,600 k-points) on 16 vCPUs (AMD EPYC).", "r²SCAN+rVV10 single point (8 atoms, 480 k-points): 12 s on 16 vCPUs (AMD EPYC).", "Together these used 13 vCPU-minutes."]}}